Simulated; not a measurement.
{"formula": "C7H6CuN4", "space_group": "Cmcm", "property": "phonon spectrum", "method": {"name": "harmonic phonons by finite displacements in r²SCAN+rVV10", "program": "The DFT code for the forces and phonopy 4.13 for the interpolation, with our own scripts for the force constants and sums", "known_error": "In our tests of r²SCAN on magnetic insulators, mostly with a U, the highest optical frequency at Γ, without any longitudinal shift, was typically 1% from the measured one and at worst 35% (17 crystals), and the entropy, which lacks the spins' part, up to 22% too low (4)."}, "notes": ["The force constants are from frozen waves at 6 distinct wavevectors, on a superlattice that is at least 14 Å across.", "The LO–TO splitting is from Born charges and ε∞ found by perturbation theory with PBEsol+U, on the crystal as relaxed in PBEsol+U, with a U of 7 eV on Cu, so the longitudinal modes and the highest frequency are less sure than the rest.", "The sums over the modes are given whether or not the crystal survives to each temperature, and leave out anharmonicity, thermal expansion and the spins' part.", "An instability between the calculated wavevectors could be missed, as could a weak one to a uniform strain.", "The Debye temperature is that of a Debye spectrum with the same mean frequency, and can lie far from the usual one, which rests on the sound waves.", "The dispersion's lines are in the reciprocal axes of the conventional cell, and run from Γ up to the wave that doubles the primitive cell. A point with * is interpolated, which is least sure for the lowest branches, and can make a real mode imaginary. At ζ = 0 the longitudinal modes have their shift for that direction. Only the lowest and the highest modes are listed, and … stands for the rest.", "Wavevectors q are in the reciprocal axes of the conventional cell. After ≡ comes the shortest equivalent one.", "The remaining notes are on the crystal's structure and ground state.", "Without a U, the gap in r²SCAN+rVV10 of a compound with moments on an open d shell can be several times too narrow.", "r²SCAN+rVV10 can choose the wrong magnetic order, or give one to a crystal that really has none."], "caution": "Some of these results are doubtful; see the notes after them.", "structure": {"cell": {"a": 8.863, "b": 11.738, "c": 7.28}, "sites": [["Cu", "4a", 0, 0, 0], ["C", "4c", 0, 0.2652, 0.25], ["C", "8g", 0.1417, 0.3348, 0.25], ["C", "16h", 0.2219, 0.376, 0.0996], ["N", "16h", 0.1576, 0.0645, 0.6576], ["H", "8f", 0, 0.2095, 0.1289], ["H", "16h", 0.1994, 0.3665, 0.5454]], "relaxed_in": "r²SCAN+rVV10", "starting_structure": "a measured one from the Crystallography Open Database"}, "values": {"has_imaginary_modes": null, "highest_frequency_cm-1": 3229, "optical_frequencies_at_gamma_cm-1": [39, 100, 100, 115, 132, 149, 161, 165, 173, 175, 189, 191, 209, 220, 248, 256, 262, 269, 278, 279, 289, 304, 327, 355, 365, 366, 380, 399, 416, 631, 642, 649, 650, 654, 658, 669, 672, 726, 729, 761, 769, 825, 826, 828, 830, 839, 839, 861, 862, 913, 914, 1006, 1023, 1025, 1027, 1028, 1032, 1034, 1038, 1083, 1084, 1099, 1102, 1134, 1135, 1187, 1192, 1205, 1216, 1251, 1252, 1259, 1261, 1294, 1302, 1342, 1343, 1353, 1354, 1382, 1384, 1393, 1395, 1427, 1428, 1448, 1449, 1452, 1452, 1569, 1570, 1578, 1578, 2968, 2968, 3011, 3011, 3225, 3226, 3226, 3227, 3228, 3228, 3228, 3229], "frequencies_at_zone_boundary_cm-1": {"q = (1, 0, 0) ≡ (0, 1, 0)": [27, 29, 32, 69, 77, 78, 124, 146, 151, 153, 161, 172, 172, 175, 196, 212, 226, 254, 261, 263, 270, 272, 278, 289, 303, 330, 364, 364, 364, 380, 398, 418, 638, 638, 640, 654, 656, 658, 669, 672, 723, 730, 765, 773, 825, 825, 828, 830, 837, 839, 862, 867, 912, 915, 1006, 1024, 1025, 1028, 1031, 1033, 1033, 1034, 1081, 1086, 1100, 1104, 1130, 1140, 1186, 1192, 1209, 1210, 1246, 1252, 1258, 1265, 1296, 1299, 1342, 1343, 1352, 1356, 1381, 1386, 1390, 1398, 1426, 1428, 1448, 1449, 1452, 1452, 1569, 1569, 1578, 1580, 2969, 2969, 3011, 3011, 3226, 3226, 3226, 3227, 3228, 3228, 3228, 3228], "q = (1/2, 1/2, 0)": [29, 33, 65, 72, 79, 91, 107, 109, 157, 157, 173, 175, 178, 179, 191, 195, 210, 216, 250, 254, 279, 300, 310, 315, 322, 335, 342, 359, 367, 380, 382, 414, 625, 636, 648, 656, 657, 657, 669, 670, 732, 733, 763, 769, 826, 826, 828, 830, 839, 841, 862, 863, 913, 913, 1008, 1024, 1025, 1027, 1028, 1033, 1034, 1038, 1081, 1087, 1102, 1102, 1135, 1139, 1177, 1185, 1216, 1217, 1250, 1250, 1256, 1267, 1298, 1301, 1336, 1338, 1358, 1359, 1381, 1383, 1392, 1398, 1426, 1427, 1449, 1449, 1452, 1452, 1570, 1571, 1577, 1578, 2968, 2969, 3011, 3011, 3226, 3226, 3227, 3227, 3228, 3228, 3228, 3228], "q = (0, 0, 1/2)": [34, 34, 75, 75, 112, 112, 123, 123, 140, 140, 146, 146, 185, 185, 212, 212, 223, 223, 262, 262, 264, 264, 308, 308, 311, 311, 358, 358, 377, 377, 408, 408, 636, 636, 647, 647, 657, 657, 671, 671, 726, 726, 762, 762, 831, 831, 835, 835, 835, 835, 858, 858, 914, 914, 1014, 1014, 1027, 1027, 1030, 1030, 1031, 1031, 1090, 1090, 1093, 1093, 1135, 1135, 1194, 1194, 1211, 1211, 1253, 1253, 1256, 1256, 1298, 1298, 1342, 1342, 1353, 1353, 1384, 1384, 1395, 1395, 1429, 1429, 1449, 1449, 1452, 1452, 1569, 1569, 1578, 1578, 2968, 2968, 3011, 3011, 3226, 3226, 3227, 3227, 3227, 3227, 3228, 3228], "q = (1, 0, 1/2) ≡ (0, 1, 1/2)": [45, 45, 71, 71, 91, 91, 120, 120, 147, 147, 157, 157, 182, 182, 214, 214, 227, 227, 265, 265, 266, 266, 304, 304, 311, 311, 358, 358, 377, 377, 407, 407, 636, 636, 646, 646, 657, 657, 672, 672, 726, 726, 762, 762, 829, 829, 835, 835, 839, 839, 858, 858, 914, 914, 1015, 1015, 1026, 1026, 1029, 1029, 1032, 1032, 1090, 1090, 1093, 1093, 1137, 1137, 1194, 1194, 1210, 1210, 1253, 1253, 1255, 1255, 1297, 1297, 1342, 1342, 1353, 1353, 1384, 1384, 1395, 1395, 1429, 1429, 1449, 1449, 1451, 1451, 1569, 1569, 1578, 1578, 2969, 2969, 3011, 3011, 3226, 3226, 3227, 3227, 3227, 3227, 3228, 3228], "q = (1/2, 1/2, 1/2)": [58, 58, 74, 74, 86, 86, 120, 120, 148, 148, 155, 155, 179, 179, 187, 187, 229, 229, 255, 255, 293, 293, 300, 300, 329, 329, 355, 355, 375, 375, 399, 399, 629, 629, 648, 648, 659, 659, 670, 670, 731, 731, 761, 761, 831, 831, 835, 835, 836, 836, 858, 858, 914, 914, 1017, 1017, 1025, 1025, 1029, 1029, 1030, 1030, 1090, 1090, 1093, 1093, 1140, 1140, 1184, 1184, 1218, 1218, 1252, 1252, 1257, 1257, 1298, 1298, 1336, 1336, 1358, 1358, 1384, 1384, 1395, 1395, 1428, 1428, 1449, 1449, 1452, 1452, 1570, 1570, 1577, 1577, 2968, 2968, 3011, 3011, 3227, 3227, 3227, 3227, 3228, 3228, 3228, 3228]}, "dispersion_cm-1": {"(ζ, 0, 0)": {"ζ = 0": [0, 0, 0, 39, 100, 100, 115, 132, 149, 161, 165, 173, 175, 189, 191, 209, 220, 248, "…", 3227, 3228, 3228, 3228, 3229], "ζ = 1/2*": [30, 33, 59, 72, 77, 92, 103, 128, 142, 159, 170, 178, 179, 183, 189, "…", 3227, 3228, 3228, 3228, 3228], "ζ = 1": [27, 29, 32, 69, 77, 78, 124, 146, 151, 153, 161, 172, 172, 175, 196, "…", 3227, 3228, 3228, 3228, 3229]}, "(0, ζ, 0)": {"ζ = 0": [0, 0, 0, 39, 100, 100, 115, 132, 149, 161, 165, 173, 175, 189, 192, 209, 220, 251, "…", 3227, 3228, 3228, 3228, 3229], "ζ = 1/2*": [15, 27, 46, 59, 64, 88, 127, 136, 149, 163, 163, 169, 174, 182, 195, "…", 3227, 3228, 3228, 3228, 3229], "ζ = 1": [27, 29, 32, 69, 77, 78, 124, 146, 151, 153, 161, 172, 172, 175, 196, "…", 3227, 3228, 3228, 3228, 3229]}, "(0, 0, ζ)": {"ζ = 0": [0, 0, 0, 39, 100, 100, 115, 132, 149, 161, 165, 173, 175, 189, 191, 209, 220, 248, "…", 3227, 3228, 3228, 3228, 3229], "ζ = 1/4*": [21, 34, 42, 68, 92, 107, 115, 133, 146, 146, 162, 171, 176, 189, 191, "…", 3227, 3228, 3228, 3228, 3229], "ζ = 1/2": [34, 34, 75, 75, 112, 112, 123, 123, 140, 140, 146, 146, 185, 185, 212, 212, 223, 223, 262, 262, 264, 264, 308, 308, 311, 311, 358, 358, 377, 377, "…", 3011, 3011, 3226, 3226, 3227, 3227, 3227, 3227, 3228, 3228]}}, "density_of_states": {"bin_width_cm-1": 200, "percent_of_modes": [14, 14, 1, 11, 9, 15, 15, 9, 0, 0, 0, 0, 0, 0, 2, 2, 7]}, "mean_frequency_cm-1": 1062, "mean_frequency_by_element_cm-1": {"Cu": 223, "C": 867, "N": 745, "H": 1642}, "debye_temperature_of_the_mean_frequency_K": 2038, "widest_gap_cm-1": 1388, "branch_groups": [{"branches": 32, "range_cm-1": [0, 418], "kinetic_energy_percent": {"C": 44, "N": 28, "Cu": 19}}, {"branches": 6, "range_cm-1": [625, 659], "kinetic_energy_percent": {"C": 51, "N": 31, "H": 18}}, {"branches": 2, "range_cm-1": [669, 673], "kinetic_energy_percent": {"N": 75, "C": 18}}, {"branches": 2, "range_cm-1": [723, 733], "kinetic_energy_percent": {"C": 64, "N": 19, "H": 17}}, {"branches": 2, "range_cm-1": [760, 773], "kinetic_energy_percent": {"C": 59, "H": 37}}, {"branches": 6, "range_cm-1": [825, 841], "kinetic_energy_percent": {"H": 74, "C": 26}}, {"branches": 2, "range_cm-1": [858, 867], "kinetic_energy_percent": {"H": 50, "C": 49}}, {"branches": 2, "range_cm-1": [912, 915], "kinetic_energy_percent": {"H": 53, "C": 46}}, {"branches": 8, "range_cm-1": [1006, 1040], "kinetic_energy_percent": {"C": 53, "N": 33, "H": 13}}, {"branches": 4, "range_cm-1": [1081, 1105], "kinetic_energy_percent": {"N": 49, "H": 37, "C": 14}}, {"branches": 2, "range_cm-1": [1130, 1140], "kinetic_energy_percent": {"H": 78, "C": 18}}, {"branches": 2, "range_cm-1": [1177, 1194], "kinetic_energy_percent": {"H": 59, "N": 24, "C": 17}}, {"branches": 2, "range_cm-1": [1205, 1218], "kinetic_energy_percent": {"H": 63, "N": 22, "C": 16}}, {"branches": 4, "range_cm-1": [1246, 1267], "kinetic_energy_percent": {"N": 52, "H": 36, "C": 12}}, {"branches": 2, "range_cm-1": [1294, 1303], "kinetic_energy_percent": {"H": 58, "C": 26, "N": 16}}, {"branches": 2, "range_cm-1": [1336, 1343], "kinetic_energy_percent": {"C": 56, "N": 39}}, {"branches": 2, "range_cm-1": [1352, 1359], "kinetic_energy_percent": {"C": 62, "N": 27, "H": 10}}, {"branches": 4, "range_cm-1": [1381, 1398], "kinetic_energy_percent": {"C": 41, "N": 36, "H": 22}}, {"branches": 2, "range_cm-1": [1426, 1429], "kinetic_energy_percent": {"C": 91}}, {"branches": 4, "range_cm-1": [1448, 1452], "kinetic_energy_percent": {"H": 56, "C": 43}}, {"branches": 4, "range_cm-1": [1569, 1580], "kinetic_energy_percent": {"C": 84, "H": 13}}, {"branches": 2, "range_cm-1": [2968, 2969], "kinetic_energy_percent": {"H": 95}}, {"branches": 2, "range_cm-1": [3011, 3011], "kinetic_energy_percent": {"H": 91}}, {"branches": 8, "range_cm-1": [3225, 3229], "kinetic_energy_percent": {"H": 91}}], "zero_point_energy_meV_per_atom": 197.6, "vibrational_free_energy_meV_per_atom": {"50 K": 197, "100 K": 196, "200 K": 192, "298 K": 184, "600 K": 140, "1000 K": 44}, "vibrational_entropy_J_per_K_mol_atoms": {"50 K": 1.0, "100 K": 2.8, "200 K": 6.3, "298 K": 9.5, "600 K": 18.3, "1000 K": 27.5}, "isochoric_heat_capacity_J_per_K_mol_atoms": {"50 K": 1.6, "100 K": 3.7, "200 K": 6.7, "298 K": 9.4, "600 K": 15.9, "1000 K": 19.9}, "isochoric_specific_heat_at_298_K_J_per_g_K": 0.807, "mean_on_site_force_constant_N_per_m": {"Cu": 243, "C": 798, "N": 634, "H": 225}, "rms_displacement_along_one_axis_at_298_K_Å": null, "rms_displacement_along_one_axis_at_0_K_Å": null, "rms_displacement_by_axis_at_298_K_Å": null}, "ground_state": {"method": "r²SCAN+rVV10", "program": "dft", "energy_above_hull_meV_per_atom": 271, "magnetic_order": "antiferromagnetic"}, "notes_on_the_results": {"notes": ["The optical frequencies at Γ are without the shift of the longitudinal modes, which takes none above the highest.", "The zone's boundary is listed only where a wave doubles the cell. The softest mode there has 39% of its kinetic energy on C, 32% on Cu and 26% on N, and moves the atoms mostly along a.", "A mode at Γ or on the zone's boundary is too soft, beside the calculation's noise, to be sure of its frequency or that it's real, so the displacements are unsettled and may be far off, and the sums at 50 to 200 K are less sure than the rest.", "The forces are those of its calculated antiferromagnetic order at 0 K."]}, "run_times": {"this_property": ["r²SCAN+rVV10 single point, 137 runs (spin-polarised): from 28 s (36 atoms, 128 k-points) to 2.0 min (72 atoms, 64 k-points) on 16 vCPUs (AMD EPYC), summing to 3.0 h.", "PBEsol+U single point, 2 runs (36 atoms, 36 k-points, spin-polarised): 8 s each on 16 vCPUs (AMD EPYC).", "PBEsol+U search for the lowest filling of the orbitals (36 atoms, 8 k-points, spin-polarised, light settings): 14 s on 4 vCPUs (AMD EPYC).", "PBEsol+U relaxation, 2 runs (36 atoms, spin-polarised): 18 s (105 k-points, 2 steps) and 29 s (36 k-points, 13 steps) on 16 vCPUs (AMD EPYC).", "PBEsol+U single point with band energies, 3 runs (36 atoms, 105 k-points, spin-polarised): from 20 s (bands at 34 k-points) to 30 s (bands at 48 k-points) on 16 vCPUs (AMD EPYC), summing to 78 s.", "PBEsol+U DFPT permittivity and Born charges with their ground state (36 atoms, 36 k-points, further k-points of its own for the field's response, spin-polarised): 46 s on 16 vCPUs (AMD EPYC).", "phonopy, phonon spectrum and thermal properties from given force constants (36 atoms): 8 s on 4 vCPUs (AMD EPYC).", "phonopy, phonon density of states from given force constants (36 atoms): 3 s on 4 vCPUs (AMD EPYC).", "phonopy, phonon dispersion from given force constants (36 atoms): 2 s on 4 vCPUs (AMD EPYC).", "Together these used 49 vCPU-hours."]}}